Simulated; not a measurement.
{"formula": "ScZr9In2", "space_group": "P4/mmm", "property": "optical response and colour of a metal", "method": {"name": "r²SCAN", "program": "dft", "known_error": "In our tests on 21 metals, its reflectance near 633 nm missed the measured one by 4 percentage points in the median, but by 19 to 28 in copper, TiN and AuAl₂, and in an earlier test by 38 in VN."}, "notes": ["The spectrum is that of independent particles, without local fields or spin–orbit coupling. The free electrons' damping isn't calculated, but taken as 0.1 eV. The transitions between bands are smeared by 0.1 eV, and their lifetimes, which would smooth peaks and dips, are left out.", "A reflectance is a flat surface's at normal incidence, and the colour is that of its mirror reflection in daylight. They and ε are means over polarisations. The film is free-standing and has that mean ε, and the sunlight is AM1.5G. The sphere is far smaller than the wavelength, and a value for a range is a mean over photon energy.", "The lowest plasmon is taken as the first energy at which ε₁ rises through zero with an ε₂ under 2, or under 5 if that zero is sharp. The strongest peak of energy loss can lie far higher. Over 8 eV ε₁ often grazes zero, so the plasmon can be many eV wide, and another zero could have counted. Its energy hasn't been tested against measurement."], "structure": {"cell": {"a": 4.49, "c": 13.524}, "sites": [["Sc", "1a", 0, 0, 0], ["Zr", "1c", 0.5, 0.5, 0], ["Zr", "2e", 0, 0.5, 0.5], ["Zr", "2h", 0.5, 0.5, 0.3378], ["Zr", "4i", 0, 0.5, 0.1693], ["In", "2g", 0, 0, 0.3348]], "relaxed_in": "r²SCAN", "starting_structure": "a calculated one from the Alexandria database"}, "values": {"unscreened_plasma_energy_of_free_electrons_eV": 2.65, "least_unscreened_plasma_energy_over_polarisations_eV": 2.29, "polarisation_of_plasmon_and_onset": "across c", "lowest_plasmon_eV": 15.79, "interband_onset_eV": null, "reflectance_percent": {"450 nm": 53, "550 nm": 56, "633 nm": 61, "650 nm": 61}, "permittivity_at_633_nm": {"ε1": -6.2, "ε2": 22}, "interband_ε2": {"0.5 eV": 86, "0.75 eV": 71, "1 eV": 51, "1.25 eV": 42, "1.5 eV": 31, "2 eV": 21, "3 eV": 14, "5 eV": 7.2}, "plasmonic_quality_−ε1/ε2_at_633_nm": 0.28, "colour_CIELAB": {"L*": 80, "a*": 4, "b*": 3, "C*": 5}, "sunlight_absorbed_by_an_opaque_piece_percent": 37, "daylight_through_a_10_nm_film_percent": 24, "width_of_hyperbolic_range_eV": 0.0, "absorption_of_a_small_sphere_in_water_um2_per_um3": {"400 to 700 nm": 15, "700 to 1350 nm": 4.1}, "mean_interband_ε2_from_800_to_2500_nm": 55}, "ground_state": {"method": "r²SCAN", "program": "dft", "energy_above_hull_meV_per_atom": 37, "magnetic_order": "none"}, "notes_on_the_results": {"notes": ["The free electrons' plasma energy is 2.65 eV (2.8 across c and 2.3 along c). The plasmon is given for light polarised across c, where the crystal conducts best. That polarisation's ε₁ first rises through zero at 0.40 eV, but with an ε₂ of 98 that is too damped to count as a plasmon. The lowest zero that is sharp, or has little loss, is the plasmon at 15.79 eV.", "Up to 8 eV, the mean ε₂ of the transitions between bands has a local peak of 7.3 at 6.9 eV. For light polarised across c, the ε₂ of the transitions between bands is already over 1 at 0.3 eV, the lowest energy that is looked at, so no onset is given. A clear window, in which it stays under 1 just above the plasmon, is looked for only where the plasmon lies under 5 eV.", "The absorption of a small sphere of it in water has no strong, clear peak between 0.5 and 5 eV, but rises to 73 μm² per μm³ by 5 eV. The sphere's plasmon needs ε₁ near −3.5 and a small ε₂.", "From 2.37 eV to 2.58 eV, ε₁ is negative for one polarisation and positive for another, and that is the widest of several such stretches. But to count as hyperbolic it has to be larger in size than ε₂ in both, and no such range is 0.05 eV wide. Within that stretch it comes nearest at 2.48 eV, where ε is −3.9 + 16i across c and 1.5 + 17i along c."]}, "run_times": {"this_property": ["r²SCAN single point with independent-particle optics (12 atoms, 256 k-points, 128-point k-mesh for the optics, 201 bands, k·p interpolation between the k-points): 3.9 min on 4 vCPUs (Intel Xeon)."]}}